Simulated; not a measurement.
{"formula": "Cu3HfSe4", "space_group": "P-43m", "property": "Bader charges", "method": {"name": "r²SCAN, with Bader's analysis of the density", "program": "our DFT code", "known_error": "In our tests on over 100 crystals, our DFT code's and VASP's mean charges of an element differed by 0.01 e in the median, and by about 0.3 e at most, in perchlorates, where our DFT code's match a calculation with all the electrons."}, "notes": ["A Bader charge is not an oxidation state: in a salt it's usually smaller, and in an alloy it also counts how the atoms share the space.", "Our own script averages the atoms' charges, and gives any maximum of the density on a bond between two like atoms of a non-metal or metalloid to those atoms.", "Electrons between the atoms, as in an electride, count as an atom's unless the density has a maximum there.", "The values leave out spin–orbit coupling."], "structure": {"cell": {"a": 5.69}, "sites": [["Cu", "3c", 0, 0.5, 0.5], ["Hf", "1b", 0.5, 0.5, 0.5], ["Se", "4e", 0.2445, 0.2445, 0.2445]], "relaxed_in": "r²SCAN", "starting_structure": "a calculated one from the Alexandria database"}, "values": {"mean_charges_e": {"Cu": 0.35, "Hf": 1.84, "Se": -0.72}, "mean_basin_volumes_Å3": {"Cu": 15.4, "Hf": 13.6, "Se": 31.1}}, "ground_state": {"method": "r²SCAN", "program": "our DFT code", "energy_above_hull_meV_per_atom": 74, "magnetic_order": "none"}, "run_times": {"this_property": ["Our DFT code, r²SCAN single point with Bader charges (8 atoms, 500 k-points): 17 s on 4 vCPUs (AMD EPYC)."]}}